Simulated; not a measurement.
{"formula": "Sr2ZnO3", "space_group": "Pnma", "property": "point defect", "of": {"defect": "N on O's site", "site": ["O", "4c", 0.0197, 0.25, 0.4]}, "method": {"name": "HSE06 supercell at one k-point, with the atoms held where r²SCAN left them after a search in PBEsol, and corrected for its size", "program": "VASP 6.6.1, with our DFT code for the band gap and the permittivities, and pydefect 0.10.1 for the correction", "known_error": "Only two deep acceptors' levels were checked, which were 0.06 and 0.13 eV deeper than measured."}, "notes": ["Each charge's spin was chosen at a k-point that splits degenerate levels, and in PBEsol unless another came close there, so a higher one may be the true one. Only the nearest neighbours are listed, so longer bonds may be left out.", "The remaining notes are on the crystal's structure and ground state.", "The gap in r²SCAN is typically 20 to 30% too narrow, by our tests."], "caution": "Some of these results are doubtful; see the notes after them.", "values": {"host_band_gap_eV": 4.3, "stable_charges": [1, 0, -1], "transition_levels": [{"charges": "+1/0", "above_valence_band_eV": 0.7, "below_conduction_band_eV": 3.59}, {"charges": "0/-1", "above_valence_band_eV": 2.17, "below_conduction_band_eV": 2.12}]}, "structure": {"cell": {"a": 7.222, "b": 3.485, "c": 13.917}, "sites": [["Sr", "4c", 0.0912, 0.25, 0.2175], ["Sr", "4c", 0.2196, 0.25, 0.9514], ["Zn", "4c", 0.1121, 0.25, 0.6248], ["O", "4c", 0.0197, 0.25, 0.4], ["O", "4c", 0.1655, 0.25, 0.7667], ["O", "4c", 0.363, 0.25, 0.5711]], "relaxed_in": "r²SCAN", "starting_structure": "a guess, made by putting other elements into another crystal's structure, and relaxing or resizing it with learned potentials"}, "ground_state": {"method": "r²SCAN", "program": "our DFT code", "energy_above_hull_meV_per_atom": 6, "magnetic_order": "none"}, "notes_on_the_results": {"notes": ["Charges from +1 to −1 were calculated, in a supercell of 96 atoms whose images lie 10.0 Å apart. There, at one mean-value k-point, away from Γ, VASP relaxed eleven defect structures with PBEsol, and then, with r²SCAN, the best at each charge that the defect held. A relaxation stops, often at its first step in the second functional, once it is predicted to gain under 4 meV more in the first or 8 meV in the second, and that gain is counted. One that runs out of steps may have up to 50 meV left. The size correction (after Kumagai and Oba) uses a static permittivity of 12.6 to 13.7 by axis. Of three sites it is on the one that is lowest at a charge of −1, by 0.75 and 0.91 eV in PBEsol. Its other charges were started only there, and on another site its levels may differ.", "VASP then ran HSE06 on three of the defect's structures and on the perfect cell, with the atoms held. Those are the states that were stable in r²SCAN or might become so, and the hybrid hasn't tested any other charge. The valence-band top is the perfect cell's highest level, moved by r²SCAN's step from its k-point to the true top, and the gap of 4.3 eV is HSE06's by our DFT code.", "As the Fermi level rises through the gap, the defect's charge goes from +1 to 0, then −1. (+1/0) lies 0.70 eV above the valence-band top and 3.59 eV below the conduction-band bottom. (0/−1) lies 2.17 eV above the valence-band top and 2.12 eV below the conduction-band bottom.", "Counting from the valence-band top, the study from r²SCAN's energies, in the same gap, has (+1/0) at 0.96 eV; (0/−1) at 2.24 eV.", "At a charge of −1, it has 2 Zn at 1.96 Å and 3 Sr at 2.59 to 2.63 Å, where O had 2 Zn at 2.02 Å and 3 Sr at 2.59 to 2.66 Å. At a charge of 0, with one unpaired electron and 82% of the atoms' spin on one N, it has 2 Zn at 2.00 Å and 3 Sr at 2.69 Å, where O had 2 Zn at 2.02 Å and 3 Sr at 2.59 to 2.66 Å. At a charge of +1, with two unpaired electrons and 71% of the atoms' spin on one N, it has 2 Zn at 2.00 Å and 3 Sr at 2.75 to 2.86 Å, where O had 2 Zn at 2.02 Å and 3 Sr at 2.59 to 2.66 Å.", "HSE06 often makes so wide a gap too narrow, by a few tenths of an eV or, in the widest, by over 2 eV, so levels may lie further from one edge or both than is given, and one just inside the true gap may be missed."]}, "run_times": {"this_property": ["Our DFT code, r²SCAN single point (24 atoms, 30 k-points): 18 s on 4 vCPUs (AMD EPYC).", "Our DFT code, HSE06 single point (24 atoms, 24 k-points): 64 s on 16 vCPUs (AMD EPYC).", "Our DFT code, r²SCAN single point with band energies (24 atoms, 72 k-points, bands at 4 k-points): 26 s on 4 vCPUs (AMD EPYC).", "Our DFT code, r²SCAN DFPT Γ-point phonons, permittivity and Born charges with their ground state (24 atoms, 30 k-points, further k-points of its own for the field's response): 78 s on 16 vCPUs (AMD EPYC).", "pydefect, finite-size charge corrections, 13 runs: 2 to 3 s each on 4 vCPUs, summing to 36 s.", "Its runs, timed or not, include those on the perfect crystal, and the semilocal search for the defect's structures."]}}